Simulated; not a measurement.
{"formula": "Ni8Ga2Si", "space_group": "C2/m", "property": "plasma frequency and Fermi velocity", "method": {"name": "r²SCAN", "program": "The DFT code and BoltzTraP2 26.3.1", "known_error": "In our tests on 28 metals, its plasma frequencies missed the measured ones by 13% in the median and were mostly too high, most of all in the magnets Fe and FeSn, at 1.7 and 2.6 times the measured."}, "notes": ["BoltzTraP2 interpolated the bands from 11058 irreducible k-points. The sums over the Fermi surface are at 300 K, without spin–orbit coupling. The plasma frequency is Drude's, unscreened. All electrons are taken to have one mean free path λ, which isn't calculated. Correlations that make electrons heavier are left out."], "values": {"plasma_frequency_eV": 4.38, "rms_fermi_velocity_1e5_m_per_s": 3.21, "resistivity_times_mean_free_path_1e-16_ohm_m2": 9.19, "lowest_plasma_frequency_eV": 3.97, "highest_plasma_frequency_eV": 4.8, "resistivity_times_mean_free_path_along_best_axis_1e-16_ohm_m2": 8.05, "resistivity_times_mean_free_path_along_worst_axis_1e-16_ohm_m2": 9.96}, "structure": {"cell": {"a": 12.551, "b": 3.638, "c": 5.482, "beta": 105.6}, "sites": [["Ni", "4i", 0.0897, 0, 0.449], ["Ni", "4i", 0.1737, 0, 0.916], ["Ni", "4i", 0.358, 0, 0.8103], ["Ni", "4i", 0.4615, 0, 0.2668], ["Ga", "4i", 0.2819, 0, 0.3458], ["Si", "2a", 0, 0, 0]], "relaxed_in": "r²SCAN", "starting_structure": "a calculated one from the Alexandria database"}, "ground_state": {"method": "r²SCAN", "program": "dft", "energy_above_hull_meV_per_atom": 70, "magnetic_order": "none"}, "notes_on_the_results": {"notes": ["The plasma frequency is 4.80 eV along c, 4.33 normal to the bc plane and 3.97 along b, with a root mean square of 4.38. On their own k-mesh, these sums have 0.78 states per eV and atom at the Fermi level.", "The resistivity times λ is 8.05 × 10⁻¹⁶ Ω m² along c, 9.80 along b and 9.96 normal to the bc plane, with a harmonic mean of 9.19."]}, "run_times": {"this_property": ["r²SCAN single point with band energies, 25 runs (11 atoms, 392 k-points): from 12 s (bands at 195 k-points) to 29 s (bands at 921 k-points) on 16 vCPUs, summing to 9.3 min.", "BoltzTraP2, band interpolation and Boltzmann transport, 3 runs (11 atoms): from 7 s (8 bands, 195 irreducible k-points) to 16 s (8 bands, 1,318 irreducible k-points) on 4 vCPUs (AMD EPYC), summing to 33 s.", "BoltzTraP2, band interpolation and Boltzmann transport, 2 runs (11 atoms, 9 bands): 53 s (4,016 irreducible k-points) and 8.7 min (11,058 irreducible k-points) on 32 vCPUs (AMD EPYC).", "Together these used 7.6 vCPU-hours."]}}